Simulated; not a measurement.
{"formula": "FeWO4", "space_group": "Pbcn", "property": "relaxed structure and formation energy", "method": {"name": "r²SCAN+U (U = 2.5 eV on Fe and 3 eV on W)", "program": "dft", "known_error": "On oxides and halides with a U in our tests, it missed measured formation enthalpies by 0.03 eV per atom and volumes by 1% on average. Its competing phases and elements may have used any of our builds. Put on one zero, their energies agreed within 0.13 meV per atom in nine of ten, but about one magnetic run in fifty ended in another state."}, "notes": ["A learned potential took the relaxation's first steps, and DFT finished it. No distortion of lower symmetry was looked for, except any that an order of spins or orbitals brings, so the crystal may be unstable against one.", "The values with spin–orbit coupling rest on a further run, with no atom moved and the spins started along c. All the others leave it out.", "The hull is built from a list of measured and predicted phases of these elements, in the same method. Most of those were relaxed by a learned potential and then loosely by DFT, which in a few left the potential's cell as it was.", "The energies of the metals with a U, and of O₂, F₂ and Cl₂, each have a shift that is fitted to measured formation enthalpies.", "A label such as O1 counts that element's sites, in the structure's order.", "The formation energy is relative to Fe's fitted energy, W's fitted energy and O₂'s fitted energy.", "The formation energy isn't corrected for spin–orbit coupling.", "In our tests on oxides, the gap in r²SCAN with a U missed measured ones by 0.5 eV on average, and was about as often too wide as too narrow.", "With spin–orbit coupling a gap in r²SCAN+U is usually too narrow, so it needn't be nearer the real one than the gap without.", "r²SCAN+U can choose the wrong magnetic order, or give one to a crystal that really has none."], "caution": "Some of these results are doubtful; see the notes after them.", "structure": {"cell": {"a": 4.708, "b": 5.71, "c": 10.152}, "sites": [["Fe", "4a", 0, 0, 0], ["W", "4c", 0, 0.3715, 0.25], ["O", "8d", 0.1918, 0.2965, 0.0958], ["O", "8d", 0.2429, 0.0701, 0.3215]], "relaxed_in": "r²SCAN+U (U = 2.5 eV on Fe and 3 eV on W)", "before_relaxation": {"source": "a calculated one from the Alexandria database", "space_group": "Pbcn", "cell": {"a": 4.832, "b": 5.714, "c": 10.449}, "sites": [["Fe", "4a", 0, 0, 0], ["W", "4c", 0, 0.3407, 0.25], ["O", "8d", 0.1815, 0.2826, 0.0927], ["O", "8d", 0.242, 0.0525, 0.3183]]}}, "values": {"formation_energy_eV_per_atom": -2.002, "energy_above_hull_meV_per_atom": 41, "band_gap_eV": 1.69, "gap_is_direct": false, "least_direct_gap_eV": 1.73, "density_g_per_cm3": 7.39, "volume_Å3_per_atom": 11.37, "magnetic_order": "antiferromagnetic", "kind_of_order_is_decided_in_this_method": true, "net_moment_μB_per_formula_unit": 0.0, "band_gap_with_spin_orbit_eV": 1.53, "dimensions_of_bonding": 3, "is_polar": false, "nearest_neighbours_Å": {"W–O": 1.81, "Fe–O": 2.1}, "neighbours": {"Fe": "6 O (2 at 2.10, 2 at 2.15 and 2 at 2.18 Å) [FeO₆ octahedron, angles 73 to 107°]", "W": "6 O (2 at 1.81, 2 at 1.86 and 2 at 2.19 Å) [WO₆ octahedron, uneven bonds, angles 76 to 102°]", "O1": "1 W at 1.86 Å and 2 Fe at 2.10 and 2.15 Å", "O2": "2 W at 1.81 and 2.19 Å and 1 Fe at 2.18 Å"}, "shortest_distances_of_other_pairs_Å": {"Fe–W": 3.31, "Fe–Fe": 3.7, "W–W": 3.7}, "lowest_mixture_of_other_formulas": [{"formula": "W17O47", "space_group": "P2/m", "share_of_atoms": 0.627, "formation_energy_eV_per_atom": -2.182, "structure_is_from": "the Materials Project"}, {"formula": "Fe3O4", "space_group": "Imma", "share_of_atoms": 0.36, "formation_energy_eV_per_atom": -1.65, "structure_is_from": "the Materials Project"}, {"formula": "Fe", "share_of_atoms": 0.012}], "energy_above_that_mixture_meV_per_atom": -39}, "measured": ["Measured on FeWO4 (monoclinic, P2/c): density 7.647 g/cm³ (X-ray).", "Measured on FeWO4 (P2/c): density 7.5 g/cm³.", "Measured on FeWO4 (ferberite, P2/c): density 7.51 g/cm³ (298 K).", "Measured on FeWO4 (P2/c): formation enthalpy -1155 kJ/mol, or -1.9951 eV/atom (298 K).", "Measured on FeWO4 (P2/c): formation enthalpy -276 kcal/mol (298 K).", "Measured on FeWO4 (P2/c): volume 11.13 Å³/atom (diffraction).", "Measured on FeWO4 (P2/c): volume 11.26 Å³/atom (diffraction)."], "notes_on_the_results": {"notes": ["Through its 6 O, Fe shares edges with 2 W, and corners with 4 Fe (Fe–O–Fe 121°) and 4 W. Through its 6 O, W shares edges with 2 Fe, and corners with 4 Fe and 4 W (W–O–W 135°).", "The crystal lies 41 meV per atom above another structure of this formula, a measured one (COD 9008124) in space group P2/c. That structure has a formation energy of −2.043 eV per atom and 11.3 Å³ per atom, and is listed with 12 atoms in its primitive cell. On its own mesh of k-points, that structure's gap is 2.0 eV in r²SCAN+U (a full calculation may find another magnetic order, and a gap that differs by about 1 eV).", "The lowest calculated mixture of competing phases rests on the fitted energy of Fe, with which that metal's compounds are usually off by 0.1 eV for each of its atoms, and seldom by over 0.3. Alloys and other metal-rich compounds of Fe are left out in r²SCAN+U, and one of them might lower the mixture.", "Occupations of the d shells' natural orbitals, out of 1 for each spin, with U = 2.5 eV on Fe and 3 eV on W: Fe, majority 1.00 × 2, 0.99 × 2, 0.98 and minority 0.98, 0.12, 0.08, 0.03 × 2; W, majority 0.40, 0.38, 0.37, 0.36, 0.32 and minority 0.39, 0.37, 0.36, 0.33, 0.30.", "The electrons with a U may settle in several states, and this is the lowest that a search found in this cell.", "The band gap is indirect, from the zone-boundary point k = (0.5, 0.5, 0) to a point near k = (0, 0.07, 0). The least direct gap lies at a point near k = (0, 0.07, 0). Here k is in the reciprocal axes of the conventional cell."]}, "run_times": {"relaxation_and_ground_state": ["The learned potential PET-OMat, first guess at the structure, which DFT may not use (24 atoms): 10 s on 4 vCPUs (AMD EPYC).", "r²SCAN+U single point, 11 runs (24 atoms): from 14 s (36 k-points, light settings) to 49 s (40 k-points, spin-polarised) on 4 vCPUs (Intel Xeon), summing to 6.2 min.", "r²SCAN+U single point, 14 runs (spin-polarised): from 14 s (24 atoms, 36 k-points, light settings) to 64 s (24 atoms, 144 k-points) on 16 vCPUs, summing to 8.6 min.", "r²SCAN+U search for the lowest filling of the orbitals, 2 runs (24 atoms, spin-polarised, light settings): 37 s (12 k-points) and 14 min (8 k-points) on 4 vCPUs (Intel Xeon).", "r²SCAN+U relaxation (24 atoms, 64 k-points, spin-polarised, 7 steps): 38 s on 16 vCPUs (Intel Xeon).", "r²SCAN+U single point with band energies, 3 runs (24 atoms, spin-polarised): from 18 s (24 k-points, bands at 18 k-points) to 63 s (144 k-points, bands at 93 k-points) on 16 vCPUs (Intel Xeon), summing to 1.9 min.", "r²SCAN+U+SOC single point with band energies, 2 runs (24 atoms, 24 k-points): 36 s (with a search for the band edges over many further k-points) and 53 s (bands at 18 k-points) on 16 vCPUs (Intel Xeon).", "Together these used 4.8 vCPU-hours."]}}